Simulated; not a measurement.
{"formula": "Al8SbAs7", "space_group": "F-43m", "property": "quasiparticle band gap", "method": {"name": "G₀W₀ from r²SCAN, without phonons or spin–orbit coupling, but for the values that name the coupling", "program": "dft", "known_error": "In our tests on 16 semiconductors with heavy atoms, none an oxide, G₀W₀ from r²SCAN missed the measured band gap by 0.2 eV on average without spin–orbit coupling, and by 0.13 with it."}, "notes": ["Whether the gap is direct is left open, since the calculated cell is nearly 8 copies of a smaller one, whose bands it folds together.", "For the gap with spin–orbit coupling, each band edge is moved as the coupling moves it in r²SCAN.", "The DFT code gives the quasiparticle levels, and our own scripts extrapolate them in plane waves and k-points and interpolate them onto a denser mesh of k-points."], "values": {"band_gap_eV": 2.0, "gap_type": null, "least_direct_gap_eV": null, "numerical_error_eV": 0.06, "quasiparticle_weight_at_valence_top": 0.78, "quasiparticle_weight_at_conduction_bottom": 0.8, "gap_between_the_same_states_in_r²SCAN_eV": 1.38, "gap_between_the_same_states_with_bare_exchange_eV": 6.4, "band_gap_with_spin_orbit_eV": 1.87}, "structure": {"cell": {"a": 11.485}, "sites": [["Al", "16e", 0.13, 0.13, 0.13], ["Al", "16e", 0.6246, 0.6246, 0.6246], ["Sb", "4a", 0, 0, 0], ["As", "4b", 0.5, 0.5, 0.5], ["As", "24g", 0.5004, 0.25, 0.25]], "relaxed_in": "r²SCAN", "starting_structure": "an ordered model of a disordered alloy, made by putting other elements into a structure from the Materials Project or the Crystallography Open Database and relaxing it with the learned potential PET-OMat"}, "ground_state": {"method": "r²SCAN", "program": "dft", "energy_above_hull_meV_per_atom": 20, "band_gap_eV": 1.38, "band_gap_with_spin_orbit_eV": 1.26, "magnetic_order": "none"}, "notes_on_the_results": {"notes": ["On 27 k-points, with the screening and the empty bands cut off at 100 eV, G₀W₀'s gap is an unconverged 1.80 eV. Extrapolating the mesh, from 16 and 27 points, changes that by +0.01 eV. Extrapolating the basis, by runs with harder PAW files and cutoffs of up to 260 eV on a coarser mesh, and by a remainder that is fitted to higher cutoffs in small cells, changes it by +0.20 eV. The numerical error is about ±0.06 eV, mostly from the basis."]}, "run_times": {"this_property": ["G₀W₀@r²SCAN quasiparticle energies with their ground state, 4 runs (16 atoms): from 10 s (1 k-point, 932 bands, 100 eV screening cutoff) to 55 s (16 k-points, 932 bands, 100 eV screening cutoff) on 4 vCPUs, summing to 2.3 min.", "G₀W₀@r²SCAN quasiparticle energies with their ground state, 2 runs (16 atoms): 37 s (3×3×3 k-mesh, 932 bands, 100 eV screening cutoff) and 47 s (1 k-point, 3,712 bands, 260 eV screening cutoff) on 16 vCPUs (AMD EPYC).", "r²SCAN single point with band energies (16 atoms, 3×3×3 k-mesh, bands at 4 k-points): 9 s on 4 vCPUs (AMD EPYC).", "r²SCAN+SOC single point with band energies (16 atoms, 3×3×3 k-mesh, with a search for the band edges over many further k-points): 12 s on 16 vCPUs (AMD EPYC).", "Together these used 35 vCPU-minutes."]}}